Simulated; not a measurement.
{"material": "amorphous Nd₀.₉In₀.₁O₁.₅ on Ge", "family": "amorphous insulators on silicon, germanium and other cubic channels", "design": {"channel": "Ge", "host": "Nd", "guest": "In", "share": 0.1, "nitrogen": 0}, "what": "one cell of amorphous Nd₀.₉In₀.₁O₁.₅", "formula": "In4Nd34O57", "method": "Quenched from the melt with the learned potential PET-MAD, which also gave the vibrations, and relaxed with its cell in r²SCAN (our DFT code). The gap with vibrations is from one snapshot, so its difference from the gap at rest is noisy. A gap is at Γ. It passes over one filled level for every 20 anions, and up to as many empty ones that are spread over fewer than ten atoms. The optical permittivity is from r²SCAN in VASP.", "check_against_measurements": {"summary": "This method failed its check, against internal photoemission from one group on 12 channels and photoemission from seven groups on silicon. Between channels, a change in the insulator's conduction edge over the channel's valence edge was 0.68 eV off (root mean square), where 0.5 was allowed and predicting no change gives 0.70. A change of insulator was 0.69 eV off for electrons, against 0.64, and 0.87 for holes, against 0.92. Without silica, both were about twice as far off as predicting no change. Against internal photoemission, the conduction edges of insulators other than silica lay 0.5 eV too low on silicon, on average, and 0.5 eV too high on germanium. Barriers for holes were 0.7 eV too high on average, and Al₂O₃'s and HfO₂'s on silicon 0.9 to 2.3 eV too high. Nine of the alloy channels weren't compared, SiGe among them. The channel's gap, which the barrier for electrons subtracts, is unchecked, as are the density, the permittivity and the bonds.", "properties": {}}, "known_limit": "Where our DFT code holds a lanthanide's 4f shell in the core, it uses pslibrary's PAW files with an added f projector. That projector was set by agreement with VASP, so a repeat in VASP isn't wholly independent.", "caveats": ["The learned potential treated Nd as La. DFT has Nd with its 4f shell in the core, so the edges leave out any 4f levels.", "By our own rule, a cell is partly crystallised if its cations' strongest Bragg peak is over half a perfect crystal's. Glassy ones have 0.15 to 0.4 of it, and some lie between.", "The hybrid's gaps of these glasses can miss those of real films by about 2 eV either way. Silica's is 9.9 eV against a measured 8.9 (Afanas'ev and Stesmans, 2000)."], "quench_ps": 13.8, "partly_crystallised": false, "density_g_cm3": 6.497, "optical_permittivity_zz": 4.069, "gap_ev": {"r2scan": 3.27, "hse06": 4.224, "dielectric_dependent_pbe0": 4.918, "dielectric_dependent_pbe0_with_vibrations": 4.497}, "cations": {"In": {"anions_around": 5.25, "median_bond_angstrom": 2.167}, "Nd": {"anions_around": 6.088, "median_bond_angstrom": 2.39}}, "largest_force_left_ev_angstrom": 0.221, "structure_from_learned_potential": {"lattice_angstrom": [[11.928, 0.0, 0.0], [0.0, 11.928, 0.0], [0.0, 0.0, 11.928]], "sites_fractional": [["O", 0.026, 0.0332, 0.0212], ["In", 0.7832, 0.9325, 0.6335], ["Nd", 0.2509, 0.8612, 0.7968], ["O", 0.7772, 0.3789, 0.8429], ["Nd", 0.6764, 0.5787, 0.169], ["Nd", 0.7004, 0.9052, 0.0412], ["O", 0.1816, 0.639, 0.7416], ["O", 0.607, 0.7796, 0.1621], ["Nd", 0.6407, 0.2043, 0.1307], ["O", 0.8168, 0.5698, 0.0217], ["Nd", 0.8654, 0.3806, 0.0115], ["Nd", 0.3901, 0.959, 0.5334], ["Nd", 0.3304, 0.6348, 0.5933], ["O", 0.0934, 0.7274, 0.1418], ["O", 0.021, 0.2668, 0.0525], ["Nd", 0.4903, 0.7346, 0.3335], ["O", 0.735, 0.7714, 0.685], ["Nd", 0.1359, 0.3867, 0.4441], ["Nd", 0.7453, 0.6497, 0.8539], ["O", 0.6179, 0.314, 0.4324], ["O", 0.7967, 0.2374, 0.6448], ["O", 0.251, 0.8244, 0.6053], ["O", 0.1477, 0.2666, 0.6005], ["O", 0.5493, 0.0324, 0.0263], ["Nd", 0.4353, 0.4096, 0.075], ["O", 0.8494, 0.8023, 0.9598], ["Nd", 0.4535, 0.7003, 0.0076], ["Nd", 0.7317, 0.1831, 0.8233], ["Nd", 0.4349, 0.9808, 0.185], ["O", 0.6085, 0.9674, 0.5856], ["O", 0.7927, 0.1696, 0.0022], ["Nd", 0.9329, 0.1311, 0.1611], ["O", 0.5471, 0.2321, 0.7249], ["Nd", 0.9773, 0.1551, 0.5955], ["Nd", 0.13, 0.3997, 0.1332], ["O", 0.4991, 0.7339, 0.5651], ["Nd", 0.7935, 0.3704, 0.3699], ["O", 0.0888, 0.8259, 0.9073], ["O", 0.2891, 0.2577, 0.8241], ["Nd", 0.3401, 0.2822, 0.6362], ["O", 0.3316, 0.429, 0.5048], ["O", 0.3274, 0.656, 0.3924], ["O", 0.6039, 0.5799, 0.3744], ["O", 0.8312, 0.0325, 0.4948], ["Nd", 0.6191, 0.1616, 0.5484], ["Nd", 0.5504, 0.8467, 0.7402], ["O", 0.0641, 0.5669, 0.523], ["O", 0.2659, 0.2771, 0.0534], ["O", 0.2653, 0.0195, 0.9464], ["O", 0.7417, 0.9895, 0.8008], ["O", 0.9815, 0.1419, 0.7917], ["Nd", 0.8687, 0.4304, 0.6716], ["O", 0.8273, 0.5123, 0.5072], ["Nd", 0.2229, 0.4895, 0.8458], ["Nd", 0.4742, 0.4275, 0.363], ["O", 0.459, 0.1843, 0.2104], ["O", 0.5624, 0.5396, 0.9632], ["O", 0.3361, 0.8083, 0.1431], ["O", 0.765, 0.0148, 0.2025], ["O", 0.0831, 0.516, 0.2882], ["O", 0.0509, 0.4759, 0.9664], ["O", 0.4062, 0.9851, 0.7409], ["O", 0.1276, 0.2363, 0.2886], ["In", 0.1434, 0.0567, 0.3704], ["Nd", 0.6944, 0.6483, 0.5379], ["O", 0.4524, 0.5895, 0.1871], ["Nd", 0.0271, 0.7154, 0.6438], ["In", 0.2898, 0.2162, 0.2185], ["Nd", 0.1353, 0.1748, 0.9188], ["O", 0.6097, 0.7826, 0.9152], ["Nd", 0.9969, 0.6684, 0.9859], ["O", 0.8781, 0.744, 0.4445], ["O", 0.3848, 0.4741, 0.7373], ["O", 0.951, 0.3117, 0.475], ["Nd", 0.562, 0.4205, 0.8023], ["O", 0.3946, 0.7462, 0.8263], ["O", 0.6835, 0.5321, 0.6945], ["Nd", 0.8538, 0.9131, 0.3482], ["O", 0.5485, 0.2781, 0.9629], ["O", 0.2512, 0.04, 0.2222], ["O", 0.9225, 0.6077, 0.7672], ["Nd", 0.2483, 0.6308, 0.2206], ["O", 0.8184, 0.2884, 0.1953], ["O", 0.9586, 0.9084, 0.6711], ["In", 0.9518, 0.5943, 0.386], ["O", 0.2862, 0.5424, 0.0208], ["O", 0.4226, 0.1458, 0.522], ["Nd", 0.9378, 0.9537, 0.8619], ["O", 0.3105, 0.4003, 0.247], ["O", 0.4648, 0.9244, 0.3604], ["Nd", 0.1524, 0.9075, 0.0977], ["O", 0.8335, 0.5395, 0.2702], ["O", 0.5972, 0.3981, 0.1901], ["Nd", 0.4275, 0.1252, 0.8861], ["O", 0.0142, 0.9766, 0.2685]]}, "structure_after_r2scan": {"lattice_angstrom": [[11.869, -0.234, 0.5], [-0.234, 11.941, 0.133], [0.5, 0.133, 11.344]], "sites_fractional": [["O", 0.0596, 0.0317, 0.0191], ["In", 0.8154, 0.9512, 0.6251], ["Nd", 0.2801, 0.8884, 0.8155], ["O", 0.7916, 0.3702, 0.851], ["Nd", 0.6514, 0.5678, 0.1792], ["Nd", 0.6933, 0.9109, 0.0426], ["O", 0.1965, 0.5965, 0.6836], ["O", 0.5676, 0.7898, 0.1646], ["Nd", 0.6135, 0.1943, 0.1648], ["O", 0.7958, 0.5864, 0.021], ["Nd", 0.8615, 0.4031, 0.0352], ["Nd", 0.3383, 0.0122, 0.5195], ["Nd", 0.3889, 0.6094, 0.6526], ["O", 0.0512, 0.7138, 0.1843], ["O", 0.0055, 0.271, 0.0339], ["Nd", 0.4715, 0.7169, 0.3568], ["O", 0.7497, 0.7818, 0.6529], ["Nd", 0.1749, 0.4982, 0.4854], ["Nd", 0.7509, 0.6766, 0.8421], ["O", 0.6493, 0.2663, 0.4007], ["O", 0.8245, 0.2462, 0.6106], ["O", 0.2225, 0.8799, 0.6382], ["O", 0.1794, 0.1167, 0.4787], ["O", 0.5468, 0.0338, 0.048], ["Nd", 0.4138, 0.4091, 0.0891], ["O", 0.8478, 0.8137, 0.9576], ["Nd", 0.4622, 0.7067, 0.0031], ["Nd", 0.8027, 0.1837, 0.8138], ["Nd", 0.4122, 0.9629, 0.1956], ["O", 0.6781, 0.9686, 0.5164], ["O", 0.8215, 0.0622, 0.9721], ["Nd", 0.9144, 0.1169, 0.1374], ["O", 0.5477, 0.2533, 0.7317], ["Nd", 0.0188, 0.1895, 0.5915], ["Nd", 0.1118, 0.3825, 0.1562], ["O", 0.527, 0.7229, 0.5544], ["Nd", 0.8265, 0.3358, 0.3699], ["O", 0.1057, 0.819, 0.9169], ["O", 0.1967, 0.3174, 0.7852], ["Nd", 0.3657, 0.3032, 0.6781], ["O", 0.361, 0.4419, 0.5441], ["O", 0.2952, 0.6501, 0.4055], ["O", 0.5834, 0.5526, 0.3843], ["O", 0.9137, 0.0442, 0.4762], ["Nd", 0.6195, 0.151, 0.5668], ["Nd", 0.5678, 0.8559, 0.6947], ["O", 0.0243, 0.6383, 0.4963], ["O", 0.2547, 0.2691, 0.078], ["O", 0.3083, 0.0659, 0.8965], ["O", 0.6902, 0.0377, 0.7467], ["O", 0.9903, 0.1398, 0.783], ["Nd", 0.8858, 0.4597, 0.6664], ["O", 0.8311, 0.4912, 0.4807], ["Nd", 0.1934, 0.4901, 0.8584], ["Nd", 0.4793, 0.3671, 0.3859], ["O", 0.4322, 0.1565, 0.2553], ["O", 0.5661, 0.5491, 0.9793], ["O", 0.3087, 0.8121, 0.1109], ["O", 0.7319, 0.0212, 0.2119], ["O", 0.0986, 0.5109, 0.3031], ["O", 0.0383, 0.4944, 0.9965], ["O", 0.4439, 0.9993, 0.692], ["O", 0.0596, 0.2152, 0.2812], ["In", 0.0682, 0.0513, 0.3632], ["Nd", 0.7047, 0.6326, 0.5159], ["O", 0.4359, 0.5941, 0.1876], ["Nd", 0.0637, 0.7396, 0.6496], ["In", 0.2617, 0.1989, 0.2592], ["Nd", 0.1561, 0.1837, 0.9307], ["O", 0.6095, 0.8068, 0.8927], ["Nd", 0.9747, 0.6734, 0.004], ["O", 0.8051, 0.7225, 0.3489], ["O", 0.403, 0.4643, 0.7934], ["O", 0.0429, 0.3752, 0.5802], ["Nd", 0.5957, 0.415, 0.8349], ["O", 0.4014, 0.7447, 0.8047], ["O", 0.697, 0.5415, 0.7044], ["Nd", 0.7959, 0.9156, 0.3535], ["O", 0.542, 0.2712, 0.9844], ["O", 0.2212, 0.0215, 0.2443], ["O", 0.9411, 0.624, 0.7816], ["Nd", 0.2402, 0.6365, 0.214], ["O", 0.7975, 0.2657, 0.1762], ["O", 0.9655, 0.9038, 0.6795], ["In", 0.947, 0.6114, 0.3329], ["O", 0.2623, 0.5216, 0.0464], ["O", 0.4339, 0.1955, 0.5231], ["Nd", 0.9653, 0.9523, 0.8716], ["O", 0.3049, 0.3697, 0.2864], ["O", 0.4237, 0.9049, 0.3806], ["Nd", 0.1263, 0.8913, 0.1245], ["O", 0.8618, 0.4861, 0.2321], ["O", 0.5728, 0.3896, 0.1951], ["Nd", 0.4959, 0.1092, 0.8753], ["O", 0.9745, 0.9572, 0.2524]]}, "run_times": ["r²SCAN and HSE06 on the channel's crystal in our DFT code (8 atoms): 44 s on 16 vCPUs (Intel Xeon).", "melt, quench and vibrations of the glass with PET-MAD, 6 runs (95 atoms): 1,326 to 1,377 s each on 4 vCPUs (AMD EPYC).", "r²SCAN relaxation of the glass in our DFT code, 6 runs (95 atoms): 189 to 937 s each on 16 vCPUs (AMD EPYC).", "levels of the glass in our DFT code, once with HSE06 and twice with dielectric-dependent PBE0, 6 runs (95 atoms): 258 to 744 s each on 16 vCPUs (AMD EPYC, Intel Xeon).", "melt and quench of the insulator on the channel with PET-MAD, 10 runs (224 atoms): 914 to 1,237 s each on 16 vCPUs (AMD EPYC, Intel Xeon).", "r²SCAN relaxation of the stack in our DFT code, 10 runs (224 atoms): 381 to 754 s each on 16 vCPUs (AMD EPYC, Intel Xeon)."]}